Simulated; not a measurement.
{"formula": "CaSn2O5", "space_group": "Cmcm", "property": "Seebeck coefficient against doping and temperature", "of": {"carriers": "holes"}, "method": {"name": "Boltzmann equation at a constant relaxation time, on r²SCAN's bands with spin–orbit coupling", "program": "The DFT code and BoltzTraP2 26.3.1", "known_error": "In our only tests with gaps over 1 eV in r²SCAN, on three oxides and TiCoSb, whose gaps reach 2.2 eV, it fell short of all 14 measured coefficients, typically by a third. Our checks add no k-points between the lines that a note describes, so a value can occasionally be off by several times what they show, above all where many bands cross near an edge, as in a supercell."}, "notes": ["Each mass is that of one parabolic band with as many holes and the same conductivity or Seebeck coefficient.", "While one sign of carrier conducts, the coefficient depends on how the relaxation time changes with energy, and not on its length. The second set of values has scattering in proportion to the density of states, which in doped crystals missed measurements by more, nearly always falling short, and sometimes had the wrong sign.", "Doping only moves the Fermi level in the static crystal's bands, which is crude at 10²¹ per cm³. Phonon drag and polarons are left out, and whether the crystal can be so doped or so heated isn't calculated.", "The remaining notes are on the crystal's structure and ground state.", "The gap of an oxide of Zn, Cd, In or tetravalent Sn in r²SCAN is often half the real one."], "caution": "Some of these results are doubtful; see the notes after them.", "structure": {"cell": {"a": 3.946, "b": 10.77, "c": 10.73}, "sites": [["Ca", "4c", 0, 0.1931, 0.25], ["Sn", "8f", 0, 0.1321, 0.5629], ["O", "4c", 0, 0.8034, 0.25], ["O", "8f", 0, 0.0475, 0.1088], ["O", "8f", 0, 0.3068, 0.0524]], "relaxed_in": "r²SCAN", "starting_structure": "a calculated one from the Alexandria database"}, "values": {"net_doping_per_cm3": [1e+18, 1e+19, 1e+20, 1e+21], "seebeck_coefficient_microvolt_per_K": {"300 K": [745, 547, 349, 158], "600 K": [808, 610, 412, 214], "900 K": [844, 645, 447, 249]}, "seebeck_coefficient_with_scattering_by_density_of_states_microvolt_per_K": {"300 K": [711, 513, 316, 131], "600 K": [784, 586, 388, 193], "900 K": [820, 622, 423, 226]}, "seebeck_coefficient_by_axis_microvolt_per_K": {"a": {"300 K": [699, 500, 302, 102], "600 K": [null, null, null, null], "900 K": [null, null, null, null]}, "b": {"300 K": [794, 596, 399, 203], "600 K": [856, 657, 459, 261], "900 K": [922, 723, 525, 330]}, "c": {"300 K": [751, 552, 355, 164], "600 K": [810, 612, 413, 215], "900 K": [839, 640, 442, 243]}}, "conductivity_over_relaxation_time_1e18_per_ohm_m_s": {"300 K": [0.0068, 0.068, 0.68, 6.3], "600 K": [0.0053, 0.053, 0.52, 4.9], "900 K": [0.0041, 0.041, 0.41, 3.9]}, "conductivity_over_relaxation_time_by_axis_1e18_per_ohm_m_s": {"a": {"300 K": [0.0024, 0.024, 0.24, 1.8], "600 K": [null, null, null, null], "900 K": [null, null, null, null]}, "b": {"300 K": [0.00038, 0.0038, 0.038, 0.43], "600 K": [0.00041, 0.0041, 0.041, 0.41], "900 K": [0.00043, 0.0043, 0.043, 0.43]}, "c": {"300 K": [0.018, 0.18, 1.8, 17], "600 K": [0.014, 0.14, 1.4, 13], "900 K": [0.011, 0.11, 1.1, 10]}}, "fermi_level_below_the_valence_band_top_eV": {"300 K": [-0.17, -0.11, -0.05, 0.03], "600 K": [-0.39, -0.27, -0.15, -0.02], "900 K": [-0.62, -0.45, -0.27, -0.08]}, "conductivity_mass_in_electron_masses": {"300 K": [4.1, 4.1, 4.2, 4.5], "600 K": [5.4, 5.4, 5.4, 5.7], "900 K": [6.9, 6.9, 6.9, 7.2]}, "seebeck_mass_in_electron_masses": {"300 K": [7.0, 7.0, 7.0, 6.6], "600 K": [5.7, 5.7, 5.7, 5.4], "900 K": [5.0, 5.0, 5.0, 4.8]}, "highest_power_factor_over_relaxation_time_1e10_W_per_m_K2_s": {"300 K": 16, "600 K": 23, "900 K": 24}, "doping_at_that_power_factor_per_cm3": {"300 K": 9e+20, "600 K": 1e+21, "900 K": 1e+21}, "seebeck_coefficient_at_that_power_factor_microvolt_per_K": {"300 K": 171, "600 K": 214, "900 K": 249}, "gap_of_these_bands_eV": 2.28}, "ground_state": {"method": "r²SCAN", "program": "dft", "energy_above_hull_meV_per_atom": 98, "magnetic_order": "none"}, "notes_on_the_results": {"notes": ["The bands have a gap of 2.28 eV, against a gap of 2.28 eV without spin–orbit coupling.", "Within 0.3 eV of their top, the valence bands have maxima at the zone-boundary point k = (0.5, 0.5, 0) (one valley), at the zone-boundary point k = (0, 1, 0.5) (one valley, 0.24 eV lower), at Γ (one valley, 0.26 eV lower) and at a point near k = (0.51, 0.01, 0.33) (2 valleys, 0.28 eV lower). Here k is in the reciprocal axes of the conventional cell. Valleys with a barrier of under 15 meV between them count as one. Where two bands cross, the interpolation can make the crossing look like a valley.", "The sums count the calculated bands' states within 1.2 eV of the band edges, with BoltzTraP2's limit on the Fermi function's argument (fd._FD_XMAX) set to 60. For the second set, our script finds the mean squared velocity at each energy in bins of 0.005 meV, on up to eight randomly shifted k-meshes.", "BoltzTraP2 interpolated the bands from 471 k-points that symmetry leaves distinct, and misses further points near the edges by about 1 meV. The crystal's lattice planes lie up to 10.7 Å apart, so each k-point near a band edge was put on a line of 12 across the zone, at right angles to those planes. As a check, the sums were repeated with lines of half as many, and with a Fourier series that is smoother from one line to the next, each time with other random shifts. That changes the given tables of Seebeck coefficients and conductivities by 5% or less, with a coefficient's size taken as at least 86 μV/K and at most 500. Any that it changes by over 5%, or doesn't give, is null, as is an axis's coefficient wherever its conductivity is. So is any mass or power factor that rests on one, or itself changes by over 10%, or whose best doping isn't settled.", "The values without an axis are for grains of all orientations side by side. It can conduct under 5% as well along b as it does at best, so the coefficient there is of little use.", "The highest power factor is sought among the dopings of 10¹⁷ to 10²¹ per cm³ that give the coefficient the carriers' own sign, and leave the Fermi level within 0.5 eV of the gap. At 600 and 900 K it is still rising at one of those limits.", "The remaining notes are on the crystal's structure and ground state.", "Another structure of this formula, one built by analogy in space group P-1, lies 29 meV per atom below the crystal."]}, "run_times": {"this_property": ["r²SCAN+SOC single point with band energies, 3 runs (16 atoms, 48 k-points): from 10 s (bands at 27 k-points) to 55 s (bands at 168 k-points) on 16 vCPUs, summing to 95 s.", "r²SCAN+SOC single point with band energies, 2 runs (16 atoms, 48 k-points, bands at 141 k-points): 2.8 to 5.2 min each on 16 vCPUs (Intel Xeon).", "BoltzTraP2, band interpolation and Boltzmann transport, 3 runs (16 atoms, 16 bands): from 26 s to 39 s (both of those: 471 irreducible k-points) on 4 vCPUs (AMD EPYC), summing to 92 s.", "BoltzTraP2, band interpolation and search for valleys (16 atoms, 16 bands, 195 irreducible k-points): 2 s on 4 vCPUs (AMD EPYC).", "Together these used 2.7 vCPU-hours."]}}